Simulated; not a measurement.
{"formula": "Ti2Be17", "space_group": "P6_3/mmc", "property": "relaxed structure and formation energy", "method": {"name": "r²SCAN", "program": "dft", "known_error": "On alloys and other crystals with few anions or none in our tests, it missed measured formation enthalpies by 0.05 eV per atom and volumes by 1.5% on average. Its competing phases and elements may have used one too. Put on one zero, their energies agreed within 0.13 meV per atom in nine of ten, but about one magnetic run in fifty ended in another state."}, "notes": ["A learned potential took the relaxation's first steps, and DFT finished it. No distortion of lower symmetry was looked for, except any that an order of spins or orbitals brings, so the crystal may be unstable against one.", "The hull is built from a list of measured and predicted phases of these elements, in the same method. Most of those were relaxed by a learned potential and then loosely by DFT, which in a few left the potential's cell as it was.", "In our tests the cohesive energies of 22 transition metals missed by 0.4 eV per atom on average, and a compound carries its elements' errors in proportion.", "The states at the Fermi level are averaged over about 0.1 eV.", "A label such as Ti1 counts that element's sites, in the structure's order.", "The formation energy is relative to ω-Ti (lower in r²SCAN than its usual form) and hcp Be."], "caution": "Some of these results are doubtful; see the notes after them.", "values": {"formation_energy_eV_per_atom": -0.21, "energy_above_hull_meV_per_atom": 0, "cohesive_energy_eV_per_atom": 4.1, "band_gap_eV": 0.0, "states_at_fermi_level_per_eV_per_atom": 0.17, "unenhanced_sommerfeld_coefficient_mJ_per_K2_per_mol_of_atoms": 0.41, "density_g_per_cm3": 2.48, "volume_Å3_per_atom": 8.77, "magnetic_order": "none", "dimensions_of_bonding": 3, "is_polar": false, "nearest_neighbours_Å": {"Be–Be": 2.1, "Ti–Be": 2.52}, "neighbours": {"Ti1": "18 Be (6 at 2.58, 6 at 2.68 and 6 at 2.82 Å)", "Ti2": "20 Be at 2.52 to 2.77 Å", "Be1": "13 Be at 2.12 to 2.41 Å and 1 Ti at 2.52 Å", "Be2": "10 Be (4 at 2.11, 4 at 2.13 and 2 at 2.24 Å) and 2 Ti at 2.77 Å [icosahedron]", "Be3": "10 Be at 2.11 to 2.41 Å and 2 Ti at 2.58 and 2.61 Å [distorted icosahedron]", "Be4": "9 Be at 2.10 to 2.30 Å and 3 Ti (1 at 2.68, 1 at 2.72 and 1 at 2.82 Å) [distorted icosahedron]"}, "shortest_distances_of_other_pairs_Å": {"Ti–Ti": 3.58}, "lowest_mixture_of_other_formulas": [{"formula": "TiBe12", "space_group": "I4/mmm", "share_of_atoms": 0.684, "formation_energy_eV_per_atom": -0.156, "structure_is_from": "the Materials Project"}, {"formula": "TiBe5", "space_group": "P6/mmm", "share_of_atoms": 0.316, "formation_energy_eV_per_atom": -0.217, "structure_is_by_analogy": true}], "energy_above_that_mixture_meV_per_atom": -35}, "measured": ["Measured on Ti2Be17 (phase not stated): density 2.429 g/cm³ (X-ray density).", "Measured on Ti2Be17 (phase not stated): density 2.46 g/cm³ (X-ray)."], "structure": {"cell": {"a": 7.331, "c": 7.157}, "sites": [["Ti", "2b", 0, 0, 0.25], ["Ti", "2c", "1/3", "2/3", 0.25], ["Be", "4f", "1/3", "2/3", 0.602], ["Be", "6g", 0.5, 0, 0], ["Be", "12j", 0.3703, 0.0395, 0.25], ["Be", "12k", 0.1644, 0.3288, 0.0152]], "relaxed_in": "r²SCAN", "before_relaxation": {"source": "a calculated one from the Materials Project", "space_group": "P6_3/mmc", "cell": {"a": 7.344, "c": 7.17}, "sites": [["Ti", "2b", 0, 0, 0.25], ["Ti", "2c", "1/3", "2/3", 0.25], ["Be", "4f", "1/3", "2/3", 0.6021], ["Be", "6g", 0.5, 0, 0], ["Be", "12j", 0.3696, 0.0391, 0.25], ["Be", "12k", 0.1643, 0.3286, 0.0151]]}}, "notes_on_the_results": {"notes": ["Another structure of this formula, one from the Materials Project in space group R-3m, lies 1 meV per atom below the crystal, which counts as a tie, and has nearly the same volume.", "The relaxed crystal is itself among the listed phases, one from the Materials Project, and the Materials Project or the COD lists a sample in its space group.", "No lower state came from starting with parallel or opposed spins."]}, "run_times": {"relaxation_and_ground_state": ["The learned potential PET-MAD, first guess at the structure, which DFT may not use (38 atoms): 14 s on 4 vCPUs (AMD EPYC).", "r²SCAN single point, 12 runs: from 6 s (38 atoms, 180 k-points, light settings) to 40 s (76 atoms, 90 k-points, spin-polarised, light settings) on 16 vCPUs (AMD EPYC), summing to 3.3 min.", "r²SCAN single point (38 atoms, 5×5×5 k-mesh, light settings): 12 s on 4 vCPUs (AMD EPYC).", "r²SCAN relaxation (38 atoms, 150 k-points, 5 steps): 11 s on 16 vCPUs (AMD EPYC).", "r²SCAN single point with band energies (38 atoms, 162 k-points, bands at 80 k-points): 8 s on 16 vCPUs (AMD EPYC).", "Together these used 59 vCPU-minutes."]}}